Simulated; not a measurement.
{"formula": "BiNbSe", "space_group": "C2/m", "property": "band gap", "method": {"name": "HSE06, without phonons or spin–orbit coupling, but for the values that name the coupling", "program": "dft", "known_error": "In our tests HSE06 closed several narrow gaps, of up to 0.3 eV, and an optical one of 0.75 eV. A zero can also be false where the real crystal has a lower symmetry."}, "notes": ["The calculation keeps the crystal's symmetry, so it could miss a gap that needs orbitals or charges to order, or atoms to pair."], "values": {"band_gap_eV": 0.0, "band_gap_with_spin_orbit_eV": 0.0}, "structure": {"cell": {"a": 15.788, "b": 3.442, "c": 5.332, "beta": 94.52}, "sites": [["Bi", "4i", 0.0492, 0, 0.2609], ["Nb", "4i", 0.2905, 0, 0.6884], ["Se", "4i", 0.3248, 0, 0.2176]], "relaxed_in": "r²SCAN", "starting_structure": "a calculated one from the Alexandria database"}, "ground_state": {"method": "r²SCAN", "program": "dft", "energy_above_hull_meV_per_atom": 81, "band_gap_eV": 0.0, "band_gap_with_spin_orbit_eV": 0.0, "magnetic_order": "none"}, "notes_on_the_results": {"notes": ["When HSE06 is made self-consistent with spin–orbit coupling, there is still no gap."]}, "run_times": {"this_property": ["HSE06 single point with band energies (6 atoms, 135 k-points, bands at 10 k-points): 13 s on 16 vCPUs (AMD EPYC).", "HSE06 single point (6 atoms, 135 k-points): 16 s on 16 vCPUs (AMD EPYC).", "r²SCAN+SOC single point with band energies (6 atoms, 200 k-points, with a search for the band edges over many further k-points): 12 s on 16 vCPUs (AMD EPYC).", "HSE06+SOC single point with band energies (6 atoms, 135 k-points, bands at 3 k-points): 3.5 min on 16 vCPUs (AMD EPYC).", "Together these used 66 vCPU-minutes."]}}